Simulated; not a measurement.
{"formula": "In2SiO5", "space_group": "Pnnm", "property": "lattice thermal conductivity", "of": {"temperature_K": 600}, "method": {"name": "the phonons' Boltzmann equation with three-phonon, four-phonon and isotope scattering, and wave-like tunnelling between branches, on forces from r²SCAN", "program": "The DFT code, phono3py 4.13 and FourPhonon 1.3, with our own scripts for the force constants", "known_error": "In our test of r²SCAN near 300 K on 44 crystals that are bonded in three dimensions, it lay typically 13% above single crystals' measured values and 50% above polycrystals', and one in ten was off by a factor of 2."}, "notes": ["The crystal is taken as perfectly ordered, and any mixing of its elements on one kind of site, as in a solid solution, would usually lower the conductivity, and greatly if their masses differ widely.", "The conductivity is a mean over directions, for the perfect lattice as it is at 0 K, whether or not that survives to this temperature.", "The force constants were fitted to the forces in 46 randomly displaced supercells, with Born charges found by perturbation theory with r²SCAN.", "The strongest bonds set the cubic forces' share, which says little of a loosely held atom.", "The carriers' medians are weighted by the heat that each mode carries, and that of the free path needn't be the product of the other two. These medians follow whichever modes still carry the heat, so more scattering can raise them.", "Branches are counted from the lowest at each wavevector.", "The phonons' mesh has 175 wavevectors, and a listed mode's share of the heat is that of all its equivalent wavevectors together. The modes nearest Γ also stand for the longer waves that the mesh misses, so their shares, and those of the lowest frequencies, depend on the mesh.", "Tunnelling between branches is in the conductivity, and is left out of the shares of the heat and of the medians.", "The grains' walls are taken to scatter every phonon. The values by axis within one grain have the bulk crystal's tunnelling.", "An element's sites are numbered in the order in which the structure lists them.", "Wavevectors q are in the reciprocal axes of the conventional cell.", "The remaining notes are on the crystal's structure and ground state.", "The gap in r²SCAN is typically 20 to 30% too narrow, by our tests."], "values": {"conductivity_W_per_m_K": 3.1, "conductivity_by_axis_W_per_m_K": {"a": 2.4, "b": 3.5, "c": 3.5}, "isotopically_pure_conductivity_W_per_m_K": 3.1, "conductivity_in_100_nm_grains_W_per_m_K": 2.3, "conductivity_by_axis_within_one_100_nm_grain_W_per_m_K": {"a": 1.8, "b": 2.6, "c": 2.6}, "frequency_below_which_heat_is_carried_in_100_nm_grains_cm-1": {"50%": 63, "90%": 176}, "percent_of_heat_by_the_lowest_three_branches_in_100_nm_grains": 61, "lattice_thermal_diffusivity_mm2_per_s": 1.2, "isochoric_heat_capacity_MJ_per_m3_K": 2.6, "heat_carriers": {"median_free_path_nm": 26, "median_speed_km_per_s": 2.7, "median_lifetime_ps": 8.0, "percent_of_heat_capacity_that_carries_half_the_heat": 0.54}, "frequency_below_which_heat_is_carried_cm-1": {"50%": 53, "90%": 154}, "percent_of_heat_by_frequency_cm-1": {"0 to 25": 12, "25 to 50": 27, "50 to 75": 32, "75 to 100": 7, "100 to 125": 6, "125 to 150": 5, "150 to 175": 3, "175 to 200": 1, "200 to 225": 1, "225 to 250": 0, "over 250": 5}, "percent_of_heat_by_branch": {"1": 27, "2": 26, "3": 18, "4": 3, "5": 0, "6": 1, "7 to 96": 24}, "modes_that_carry_the_most_heat": [{"branch": 3, "at": "q = (0, 0, 1/7)", "equivalent_wavevectors": 2, "frequency_cm-1": 50, "speed_km_per_s": 6.3, "lifetime_ps": 17, "percent_of_heat": 4.7}, {"branch": 2, "at": "q = (0, 0, 1/7)", "equivalent_wavevectors": 2, "frequency_cm-1": 23, "speed_km_per_s": 2.9, "lifetime_ps": 63, "percent_of_heat": 3.8}, {"branch": 1, "at": "q = (0, 1/5, 0)", "equivalent_wavevectors": 2, "frequency_cm-1": 23, "speed_km_per_s": 2.9, "lifetime_ps": 58, "percent_of_heat": 3.6}, {"branch": 2, "at": "q = (0, 1/5, 1/7)", "equivalent_wavevectors": 4, "frequency_cm-1": 37, "speed_km_per_s": 3.3, "lifetime_ps": 26, "percent_of_heat": 3.3}, {"branch": 2, "at": "q = (1/5, 1/5, 1/7)", "equivalent_wavevectors": 8, "frequency_cm-1": 45, "speed_km_per_s": 3.2, "lifetime_ps": 13, "percent_of_heat": 2.8}, {"branch": 3, "at": "q = (0, 1/5, 0)", "equivalent_wavevectors": 2, "frequency_cm-1": 50, "speed_km_per_s": 6.2, "lifetime_ps": 10.0, "percent_of_heat": 2.8}, {"branch": 1, "at": "q = (1/5, 1/5, 1/7)", "equivalent_wavevectors": 8, "frequency_cm-1": 37, "speed_km_per_s": 2.7, "lifetime_ps": 17, "percent_of_heat": 2.6}, {"branch": 2, "at": "q = (1/5, 1/5, 0)", "equivalent_wavevectors": 4, "frequency_cm-1": 32, "speed_km_per_s": 2.8, "lifetime_ps": 26, "percent_of_heat": 2.5}], "heat_capacity_weighted_anharmonic_linewidth_percent_of_frequency": 3.7, "cubic_forces_at_classical_thermal_displacements_percent_of_harmonic": 21, "four_phonon_percent_of_heat_carrying_phonons_scattering": 14, "tunnelling_percent_of_conductivity": 14}, "structure": {"cell": {"a": 8.48, "b": 8.612, "c": 6.267}, "sites": [["In", "4e", 0, 0, 0.2425], ["In", "4g", 0.1418, 0.3613, 0], ["Si", "4g", 0.2435, 0.7426, 0], ["O", "4g", 0.0963, 0.1316, 0], ["O", "4g", 0.1103, 0.6046, 0], ["O", "4g", 0.4111, 0.643, 0], ["O", "8h", 0.2243, 0.8506, 0.2143]], "relaxed_in": "r²SCAN", "starting_structure": "a calculated one from the Alexandria database"}, "ground_state": {"method": "r²SCAN", "program": "dft", "energy_above_hull_meV_per_atom": 71, "magnetic_order": "none"}, "notes_on_the_results": {"notes": ["The conductivity would be 16% higher without four-phonon scattering, and unchanged in the relaxation-time approximation.", "Our own correction for the longest sound waves, which phono3py's mesh samples poorly, gives 16% of the conductivity.", "Tunnelling isn't calculated again for the mean values without four-phonon scattering, with one isotope of each element and in grains, but is held at 0.44 W/(m K).", "By the fitted force constants, the lowest optical mode at Γ is 71 cm⁻¹, with 79% of its kinetic energy on In (51% on In2 and 29% on In1) and 16% on O; and the lowest mode of the waves that double the cell, at q = (1/2, 0, 0), is 51 cm⁻¹, moving the atoms mostly along c, with 69% of its kinetic energy on In (42% on In2 and 28% on In1) and 23% on O.", "A separate calculation of its harmonic spectrum, by frozen waves, found no imaginary mode at its own wavevectors."]}, "run_times": {"this_property": ["Drawing of randomly displaced supercells: 3 s on 4 vCPUs (Intel Xeon).", "r²SCAN single point, 50 runs: from 9 s (96 atoms, 2 k-points) to 40 s (160 atoms, 4 k-points) on 16 vCPUs (AMD EPYC), summing to 18 min.", "r²SCAN DFPT permittivity and Born charges with their ground state (32 atoms, 54 k-points, further k-points of its own for the field's response): 61 s on 16 vCPUs (AMD EPYC).", "phono3py and FourPhonon, phonon Boltzmann transport with three-phonon scattering and randomly sampled four-phonon processes, after a fit of force constants to given forces (32 atoms, 175 three-phonon q-points): 7.7 min on 16 vCPUs (Intel Xeon).", "Together these used 7.0 vCPU-hours."]}}